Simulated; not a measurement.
{"formula": "Mg2NiO3", "space_group": "C2/m", "property": "lattice thermal conductivity", "of": {"temperature_K": 600}, "method": {"name": "the phonons' Boltzmann equation with three-phonon, four-phonon and isotope scattering but none by spins, and wave-like tunnelling between branches, on forces from r²SCAN+U", "program": "The DFT code, phono3py 4.13 and FourPhonon 1.3, with our own scripts for the force constants", "known_error": "In our test of r²SCAN near 300 K on 44 crystals that are bonded in three dimensions, it lay typically 13% above single crystals' measured values and 50% above polycrystals', and one in ten was off by a factor of 2. None of those was a metal or a magnet, or held hydrogen."}, "notes": ["The crystal is taken as perfectly ordered, and any mixing of its elements on one kind of site, as in a solid solution, would usually lower the conductivity, and greatly if their masses differ widely.", "The conductivity is a mean over directions, for the perfect lattice as it is at 0 K, whether or not that survives to this temperature.", "The force constants were fitted to the forces in 58 randomly displaced supercells, with Born charges found by perturbation theory with PBEsol+U, on the crystal as relaxed in that, with a U of 6.2 eV on Ni.", "The forces are those of the antiferromagnetic state that was calculated, at 0 K. Heat that the spins carry is left out, and so is their scattering of phonons. That scattering would lower the lattice's part, above all where the spins are disordered. In our test at 300 K, MnF₂, MnO and MnTe, and NiO and Fe₂O₃ with a U, came out at 0.7 to 1.4 times their measured conductivities, but Cr₂O₃ at 3.4 times.", "The strongest bonds set the cubic forces' share, which says little of a loosely held atom.", "The carriers' medians are weighted by the heat that each mode carries, and that of the free path needn't be the product of the other two. These medians follow whichever modes still carry the heat, so more scattering can raise them.", "Branches are counted from the lowest at each wavevector.", "The phonons' mesh has 810 wavevectors, and a listed mode's share of the heat is that of all its equivalent wavevectors together. The modes nearest Γ also stand for the longer waves that the mesh misses, so their shares, and those of the lowest frequencies, depend on the mesh.", "Tunnelling between branches is in the conductivity, and is left out of the shares of the heat and of the medians.", "The grains' walls are taken to scatter every phonon. The values by axis within one grain have the bulk crystal's tunnelling.", "This cell is nearly made up of copies of a smaller one, whose branches it folds together, so tunnelling's share isn't settled. In our test, on structures that a learned potential relaxed and with its forces, practically pure MgO, Si and AlN in cells of 16 to 64 atoms got 11 to 25% less conductivity than in their own cells, and up to 22% of it counted as tunnelling, against under 1%.", "An element's sites are numbered in the order in which the structure lists them.", "The heat capacity and the diffusivity too are the vibrations' alone.", "Wavevectors q are in the reciprocal axes of the conventional cell.", "The remaining notes are on the crystal's structure and ground state.", "In our tests on oxides of divalent Mn or Ni, the gap in r²SCAN with a U was mostly too narrow, by up to 1.8 eV.", "r²SCAN+U can choose the wrong magnetic order, or give one to a crystal that really has none."], "values": {"conductivity_W_per_m_K": 11, "conductivity_by_axis_W_per_m_K": {"a": 12, "b": 10, "c": 11}, "principal_conductivities_W_per_m_K": [10, 11, 12], "isotopically_pure_conductivity_W_per_m_K": 11, "conductivity_in_100_nm_grains_W_per_m_K": 7.6, "conductivity_by_axis_within_one_100_nm_grain_W_per_m_K": {"a": 8.1, "b": 7.5, "c": 7.2}, "frequency_below_which_heat_is_carried_in_100_nm_grains_cm-1": {"50%": 149, "90%": 390}, "percent_of_heat_by_the_lowest_three_branches_in_100_nm_grains": 62, "lattice_thermal_diffusivity_mm2_per_s": 2.7, "isochoric_heat_capacity_MJ_per_m3_K": 4.17, "heat_carriers": {"median_free_path_nm": 33, "median_speed_km_per_s": 4.9, "median_lifetime_ps": 5.5, "percent_of_heat_capacity_that_carries_half_the_heat": 0.58}, "frequency_below_which_heat_is_carried_cm-1": {"50%": 107, "90%": 344}, "percent_of_heat_by_frequency_cm-1": {"0 to 50": 13, "50 to 100": 35, "100 to 150": 18, "150 to 200": 8, "200 to 250": 3, "250 to 300": 6, "300 to 350": 7, "350 to 400": 3, "400 to 450": 2, "over 450": 4}, "percent_of_heat_by_branch": {"1": 16, "2": 39, "3": 19, "4": 0, "5": 1, "6": 1, "7 to 36": 24}, "modes_that_carry_the_most_heat": [{"branch": 2, "at": "q = (1/9, 0, −1/9)", "equivalent_wavevectors": 2, "frequency_cm-1": 47, "speed_km_per_s": 5.2, "lifetime_ps": 95, "percent_of_heat": 4.3}, {"branch": 1, "at": "q = (1/9, 0, −1/9)", "equivalent_wavevectors": 2, "frequency_cm-1": 46, "speed_km_per_s": 5.2, "lifetime_ps": 88, "percent_of_heat": 3.9}, {"branch": 2, "at": "q = (0, 1/5, 1/9)", "equivalent_wavevectors": 4, "frequency_cm-1": 56, "speed_km_per_s": 5.2, "lifetime_ps": 48, "percent_of_heat": 3.6}, {"branch": 2, "at": "q = (1/9, 1/5, 0)", "equivalent_wavevectors": 4, "frequency_cm-1": 57, "speed_km_per_s": 5.2, "lifetime_ps": 46, "percent_of_heat": 3.5}, {"branch": 3, "at": "q = (0, 0, 1/9)", "equivalent_wavevectors": 2, "frequency_cm-1": 66, "speed_km_per_s": 8.5, "lifetime_ps": 28, "percent_of_heat": 3.3}, {"branch": 2, "at": "q = (0, 1/5, 0)", "equivalent_wavevectors": 2, "frequency_cm-1": 40, "speed_km_per_s": 5.3, "lifetime_ps": 62, "percent_of_heat": 3.0}, {"branch": 3, "at": "q = (1/9, 0, 0)", "equivalent_wavevectors": 2, "frequency_cm-1": 66, "speed_km_per_s": 8.6, "lifetime_ps": 23, "percent_of_heat": 2.8}, {"branch": 3, "at": "q = (0, 1/5, 0)", "equivalent_wavevectors": 2, "frequency_cm-1": 65, "speed_km_per_s": 8.5, "lifetime_ps": 14, "percent_of_heat": 1.7}], "heat_capacity_weighted_anharmonic_linewidth_percent_of_frequency": 2.4, "cubic_forces_at_classical_thermal_displacements_percent_of_harmonic": 20, "four_phonon_percent_of_heat_carrying_phonons_scattering": 12, "tunnelling_percent_of_conductivity": null}, "structure": {"cell": {"a": 5.144, "b": 8.91, "c": 5.127, "beta": 109.53}, "sites": [["Mg", "2a", 0, 0, 0], ["Mg", "2d", 0, 0.5, 0.5], ["Mg", "4g", 0, 0.3317, 0], ["Ni", "4h", 0, 0.1664, 0.5], ["O", "4i", 0.2524, 0, 0.7525], ["O", "8j", 0.25, 0.3341, 0.7524]], "relaxed_in": "r²SCAN+U (U = 2.4 eV on Ni)", "starting_structure": "a calculated one from the Alexandria database"}, "ground_state": {"method": "r²SCAN+U", "program": "dft", "energy_above_hull_meV_per_atom": 7, "magnetic_order": "antiferromagnetic"}, "notes_on_the_results": {"notes": ["The direction of the lowest principal value lies along b.", "The conductivity would be 14% higher without four-phonon scattering, and unchanged in the relaxation-time approximation.", "Our own correction for the longest sound waves, which phono3py's mesh samples poorly, gives 13% of the conductivity.", "Tunnelling isn't calculated again for the mean values without four-phonon scattering, with one isotope of each element and in grains, but is held at 1.0 W/(m K).", "By the fitted force constants, the lowest optical mode at Γ is 216 cm⁻¹, with 96% of its kinetic energy on Ni; and the lowest mode of the waves that double the cell, at q = (0, 0, 1/2), is 147 cm⁻¹, moving the atoms mostly along a, with 75% of its kinetic energy on Ni, 15% on O (10% on O2) and 10% on Mg (10% on Mg2).", "A separate calculation of its harmonic spectrum, by frozen waves, found no imaginary mode at its own wavevectors."]}, "run_times": {"this_property": ["Drawing of randomly displaced supercells: 3 s on 4 vCPUs (AMD EPYC).", "r²SCAN+U single point, 62 runs (spin-polarised): from 18 s (72 atoms, 6 k-points) to 80 s (120 atoms, 2×2×2 k-mesh) on 16 vCPUs, summing to 43 min.", "PBEsol+U single point (24 atoms, 45 k-points, spin-polarised): 21 s on 4 vCPUs (AMD EPYC).", "PBEsol+U single point (24 atoms, 196 k-points, spin-polarised): 15 s on 16 vCPUs (AMD EPYC).", "PBEsol+U relaxation (24 atoms, 45 k-points, spin-polarised, 5 steps): 11 s on 16 vCPUs (AMD EPYC).", "PBEsol+U single point with band energies, 3 runs (24 atoms, 196 k-points, spin-polarised): from 22 s (bands at 61 k-points) to 27 s (bands at 79 k-points) on 16 vCPUs (AMD EPYC), summing to 73 s.", "PBEsol+U DFPT permittivity and Born charges with their ground state (24 atoms, 45 k-points, 96-point k-mesh for the field's response in a reduced basis, spin-polarised): 3.7 min on 16 vCPUs (AMD EPYC).", "phono3py and FourPhonon, phonon Boltzmann transport with three-phonon scattering and randomly sampled four-phonon processes, after a fit of force constants to given forces (12 atoms, 810 three-phonon q-points): 7.0 min on 16 vCPUs (Intel Xeon).", "Together these used 15 vCPU-hours."]}}